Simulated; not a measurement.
{"series": "the step X–H + H in a bond of the channel → bare X + H₂, in a cell of charge +1 (X is the site's own atom), at the dangling bonds in a stack of Al₂O₃ on cation-terminated In₀.₅Ga₀.₅As(001)", "what_changes": "the site", "about": "These values are gathered from the members' own records, and the series may have further members that aren't given here. A pair of members is compared in the methods that have both. The methods disagree on it if two put it in opposite orders, each by more than any stated margin, and it's otherwise too close to tell if one is within that margin. Signs are counted likewise. A percentage is null where the mean size is within the margin. Agreement between methods doesn't show that they're right.", "quantities": [{"quantity": "the barrier from the start, in eV", "methods_and_checks": ["Plane-wave PAW DFT, with waves that fade out about a cutoff of 510 eV and end at 561, the one k-point (¼, ¼, ¼) and 0.01 eV of Gaussian smearing. A learned potential proposed each route, and r²SCAN and HSE06 each relaxed its ends and its elastic band, unless a member's note says otherwise. The other hybrids are single points on HSE06's path, and the other functionals on r²SCAN's. Each member has its own lowest route, so the partner atoms can differ, as well as what the series changes. A route has a start and an end. Each is this route's own local minimum, with the reactants or the products side by side, and their lowest form can lie well under it. A site alone was relaxed once from the clean stack's structure, with no search for lower forms. Against 10 measured activation energies of H₂'s reaction with dangling bonds and of the H's loss, with zero-point terms, HSE06 was 0.35 eV off on average (16% of their size). That missed our marks, but beat predicting no change between like cases. The others' mean misses were: HISS 0.36 eV (17%), r²SCAN 0.39 eV (18%). At the Si and Ge of a channel, its barriers counted from H₂ in the gas were on average 0.33 eV too low (21%), and its energies to free an H atom 0.48 eV too high (18%). Some of the measured barriers count from H₂ dissolved in the oxide, which could move that first error by 0.1 eV (6%) either way. Those are all in Si, SiGe, SiC or SiO₂, and no other material's, passivant's or step's energy was checked. For Al₂O₃ on cation-terminated In₀.₅Ga₀.₅As(001), the HSE06 barrier for holes from In₀.₅Ga₀.₅As into amorphous Al₂O₃, as a mean over its interfaces, is 0.50 eV (19%) under one laboratory's measurement. For Al₂O₃ on cation-terminated In₀.₅Ga₀.₅As(001), the HSE06 barrier for electrons from the valence edge of In₀.₅Ga₀.₅As into amorphous Al₂O₃, as a mean over its interfaces, is 0.08 eV (2%) under the median of 2 laboratories' measurements. On Al₂O₃ on cation-terminated In₀.₅Ga₀.₅As(001): The disorder of so small a cell leaves a built-in field of about 0.5 V/nm in the film, in HSE06, which shifts its levels with depth."], "members": [{"member": "a dangling bond on Ga, backed by two As and one O, at H114, 0.5 Å into the In₀.₅Ga₀.₅As from interface 1, the upper cation-terminated (001) face of In₀.₅Ga₀.₅As under Al₂O₃", "note": "In HSE06 and r²SCAN H264 starts on As93 alone, and not midway in a bond. In r²SCAN another route's start, with the reactants placed otherwise, lies 0.69 eV under this one's, so the barrier from there is that much higher. In r²SCAN another route's end, with the products placed otherwise, lies 0.24 eV under this one's, so the barrier from there is that much higher.", "HSE06": 0.8, "HISS": 0.98, "r²SCAN": 0.75}, {"member": "a dangling bond on Ga, backed by two As and one O, at H122, 0.5 Å into the In₀.₅Ga₀.₅As from interface 2, the lower cation-terminated (001) face of In₀.₅Ga₀.₅As under Al₂O₃", "note": "In HSE06 and r²SCAN H264 starts on As10 alone, and not midway in a bond.", "HSE06": 0.85, "HISS": 0.98, "r²SCAN": 0.85}], "agreement": {"margin": 0.05, "all methods": {"on_each_member's_sign": {"agree": 2, "disagree": 0}, "on_each_pair's_order": {"agree": 0, "disagree": 0, "too_close_to_tell": 1}}, "HISS against HSE06": {"on_each_member's_sign": {"agree": 2, "disagree": 0}, "on_each_pair's_order": {"agree": 0, "disagree": 0, "too_close_to_tell": 1}, "mean_difference": 0.155, "mean_absolute_difference_as_percent_of_the_mean_size": 18.8, "mean_absolute_difference_in_changes_between_members_as_percent_of_their_mean_size": null}, "r²SCAN against HSE06": {"on_each_member's_sign": {"agree": 2, "disagree": 0}, "on_each_pair's_order": {"agree": 0, "disagree": 0, "too_close_to_tell": 1}, "mean_difference": -0.025, "mean_absolute_difference_as_percent_of_the_mean_size": 3.0, "mean_absolute_difference_in_changes_between_members_as_percent_of_their_mean_size": null}}}, {"quantity": "the reverse barrier, in eV", "methods_and_checks": ["Plane-wave PAW DFT, with waves that fade out about a cutoff of 510 eV and end at 561, the one k-point (¼, ¼, ¼) and 0.01 eV of Gaussian smearing. A learned potential proposed each route, and r²SCAN and HSE06 each relaxed its ends and its elastic band, unless a member's note says otherwise. The other hybrids are single points on HSE06's path, and the other functionals on r²SCAN's. Each member has its own lowest route, so the partner atoms can differ, as well as what the series changes. A route has a start and an end. Each is this route's own local minimum, with the reactants or the products side by side, and their lowest form can lie well under it. A site alone was relaxed once from the clean stack's structure, with no search for lower forms. Against 10 measured activation energies of H₂'s reaction with dangling bonds and of the H's loss, with zero-point terms, HSE06 was 0.35 eV off on average (16% of their size). That missed our marks, but beat predicting no change between like cases. The others' mean misses were: HISS 0.36 eV (17%), r²SCAN 0.39 eV (18%). At the Si and Ge of a channel, its barriers counted from H₂ in the gas were on average 0.33 eV too low (21%), and its energies to free an H atom 0.48 eV too high (18%). Some of the measured barriers count from H₂ dissolved in the oxide, which could move that first error by 0.1 eV (6%) either way. Those are all in Si, SiGe, SiC or SiO₂, and no other material's, passivant's or step's energy was checked. For Al₂O₃ on cation-terminated In₀.₅Ga₀.₅As(001), the HSE06 barrier for holes from In₀.₅Ga₀.₅As into amorphous Al₂O₃, as a mean over its interfaces, is 0.50 eV (19%) under one laboratory's measurement. For Al₂O₃ on cation-terminated In₀.₅Ga₀.₅As(001), the HSE06 barrier for electrons from the valence edge of In₀.₅Ga₀.₅As into amorphous Al₂O₃, as a mean over its interfaces, is 0.08 eV (2%) under the median of 2 laboratories' measurements. On Al₂O₃ on cation-terminated In₀.₅Ga₀.₅As(001): The disorder of so small a cell leaves a built-in field of about 0.5 V/nm in the film, in HSE06, which shifts its levels with depth."], "members": [{"member": "a dangling bond on Ga, backed by two As and one O, at H114, 0.5 Å into the In₀.₅Ga₀.₅As from interface 1, the upper cation-terminated (001) face of In₀.₅Ga₀.₅As under Al₂O₃", "note": "In HSE06 and r²SCAN H264 starts on As93 alone, and not midway in a bond. In r²SCAN another route's start, with the reactants placed otherwise, lies 0.69 eV under this one's, so the barrier from there is that much higher. In r²SCAN another route's end, with the products placed otherwise, lies 0.24 eV under this one's, so the barrier from there is that much higher.", "HSE06": 1.09, "HISS": 1.14, "r²SCAN": 1.06}, {"member": "a dangling bond on Ga, backed by two As and one O, at H122, 0.5 Å into the In₀.₅Ga₀.₅As from interface 2, the lower cation-terminated (001) face of In₀.₅Ga₀.₅As under Al₂O₃", "note": "In HSE06 and r²SCAN H264 starts on As10 alone, and not midway in a bond.", "HSE06": 0.98, "HISS": 0.98, "r²SCAN": 1.03}], "agreement": {"margin": 0.05, "all methods": {"on_each_member's_sign": {"agree": 2, "disagree": 0}, "on_each_pair's_order": {"agree": 0, "disagree": 0, "too_close_to_tell": 1}}, "HISS against HSE06": {"on_each_member's_sign": {"agree": 2, "disagree": 0}, "on_each_pair's_order": {"agree": 1, "disagree": 0}, "mean_difference": 0.025, "mean_absolute_difference_as_percent_of_the_mean_size": 2.4, "mean_absolute_difference_in_changes_between_members_as_percent_of_their_mean_size": 45.5}, "r²SCAN against HSE06": {"on_each_member's_sign": {"agree": 2, "disagree": 0}, "on_each_pair's_order": {"agree": 0, "disagree": 0, "too_close_to_tell": 1}, "mean_difference": 0.01, "mean_absolute_difference_as_percent_of_the_mean_size": 3.9, "mean_absolute_difference_in_changes_between_members_as_percent_of_their_mean_size": 72.7}}}, {"quantity": "the reaction energy, in eV", "methods_and_checks": ["Plane-wave PAW DFT, with waves that fade out about a cutoff of 510 eV and end at 561, the one k-point (¼, ¼, ¼) and 0.01 eV of Gaussian smearing. A learned potential proposed each route, and r²SCAN and HSE06 each relaxed its ends and its elastic band, unless a member's note says otherwise. The other hybrids are single points on HSE06's path, and the other functionals on r²SCAN's. Each member has its own lowest route, so the partner atoms can differ, as well as what the series changes. A route has a start and an end. Each is this route's own local minimum, with the reactants or the products side by side, and their lowest form can lie well under it. A site alone was relaxed once from the clean stack's structure, with no search for lower forms. Against 10 measured activation energies of H₂'s reaction with dangling bonds and of the H's loss, with zero-point terms, HSE06 was 0.35 eV off on average (16% of their size). That missed our marks, but beat predicting no change between like cases. The others' mean misses were: HISS 0.36 eV (17%), r²SCAN 0.39 eV (18%). At the Si and Ge of a channel, its barriers counted from H₂ in the gas were on average 0.33 eV too low (21%), and its energies to free an H atom 0.48 eV too high (18%). Some of the measured barriers count from H₂ dissolved in the oxide, which could move that first error by 0.1 eV (6%) either way. Those are all in Si, SiGe, SiC or SiO₂, and no other material's, passivant's or step's energy was checked. For Al₂O₃ on cation-terminated In₀.₅Ga₀.₅As(001), the HSE06 barrier for holes from In₀.₅Ga₀.₅As into amorphous Al₂O₃, as a mean over its interfaces, is 0.50 eV (19%) under one laboratory's measurement. For Al₂O₃ on cation-terminated In₀.₅Ga₀.₅As(001), the HSE06 barrier for electrons from the valence edge of In₀.₅Ga₀.₅As into amorphous Al₂O₃, as a mean over its interfaces, is 0.08 eV (2%) under the median of 2 laboratories' measurements. On Al₂O₃ on cation-terminated In₀.₅Ga₀.₅As(001): The disorder of so small a cell leaves a built-in field of about 0.5 V/nm in the film, in HSE06, which shifts its levels with depth."], "members": [{"member": "a dangling bond on Ga, backed by two As and one O, at H114, 0.5 Å into the In₀.₅Ga₀.₅As from interface 1, the upper cation-terminated (001) face of In₀.₅Ga₀.₅As under Al₂O₃", "note": "In HSE06 and r²SCAN H264 starts on As93 alone, and not midway in a bond. In r²SCAN another route's start, with the reactants placed otherwise, lies 0.69 eV under this one's, so the barrier from there is that much higher. In r²SCAN another route's end, with the products placed otherwise, lies 0.24 eV under this one's, so the barrier from there is that much higher.", "HSE06": -0.29, "HISS": -0.16, "r²SCAN": -0.31}, {"member": "a dangling bond on Ga, backed by two As and one O, at H122, 0.5 Å into the In₀.₅Ga₀.₅As from interface 2, the lower cation-terminated (001) face of In₀.₅Ga₀.₅As under Al₂O₃", "note": "In HSE06 and r²SCAN H264 starts on As10 alone, and not midway in a bond.", "HSE06": -0.13, "HISS": 0.0, "r²SCAN": -0.18}], "agreement": {"margin": 0.05, "all methods": {"on_each_member's_sign": {"agree": 1, "disagree": 0, "too_close_to_tell": 1}, "on_each_pair's_order": {"agree": 1, "disagree": 0}}, "HISS against HSE06": {"on_each_member's_sign": {"agree": 1, "disagree": 0, "too_close_to_tell": 1}, "on_each_pair's_order": {"agree": 1, "disagree": 0}, "mean_difference": 0.13, "mean_absolute_difference_as_percent_of_the_mean_size": 61.9, "mean_absolute_difference_in_changes_between_members_as_percent_of_their_mean_size": 0.0}, "r²SCAN against HSE06": {"on_each_member's_sign": {"agree": 2, "disagree": 0}, "on_each_pair's_order": {"agree": 1, "disagree": 0}, "mean_difference": -0.035, "mean_absolute_difference_as_percent_of_the_mean_size": 16.7, "mean_absolute_difference_in_changes_between_members_as_percent_of_their_mean_size": 18.7}}}]}